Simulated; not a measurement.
{"formula": "SbPOF8", "space_group": "P2_1/c", "property": "Bader charges", "method": {"name": "r²SCAN+rVV10, with Bader's analysis of the density", "program": "our DFT code", "known_error": "In our tests on over 100 crystals, our DFT code's and VASP's mean charges of an element differed by 0.01 e in the median, and by about 0.3 e at most, in perchlorates, where our DFT code's match a calculation with all the electrons."}, "notes": ["Sites are numbered by element in the order of the structure's list, and are given only where an element's atoms differ by 0.05 e or more.", "A Bader charge is not an oxidation state: in a salt it's usually smaller, and in an alloy it also counts how the atoms share the space.", "Our own script averages the atoms' charges, and gives any maximum of the density on a bond between two like atoms of a non-metal or metalloid to those atoms.", "The values leave out spin–orbit coupling.", "The remaining notes are on the crystal's structure and ground state.", "In a crystal of molecules, the gap in r²SCAN+rVV10 was typically 35 to 45% narrower than by G₀W₀ in our tests."], "caution": "The crystal's structure or ground state is in some doubt; see the notes after the results.", "structure": {"cell": {"a": 5.049, "b": 16.835, "c": 7.328, "beta": 96.53}, "sites": [["Sb", "4e", 0.0141, 0.114, 0.2844], ["P", "4e", 0.3998, 0.6328, 0.627], ["O", "4e", 0.1835, 0.6317, 0.4757], ["F", "4e", 0.1109, 0.7158, 0.1617], ["F", "4e", 0.1224, 0.0152, 0.1984], ["F", "4e", 0.1983, 0.1043, 0.5199], ["F", "4e", 0.295, 0.5662, 0.1501], ["F", "4e", 0.3021, 0.161, 0.1836], ["F", "4e", 0.2947, 0.632, 0.8105], ["F", "4e", 0.4108, 0.0639, 0.8739], ["F", "4e", 0.4241, 0.205, 0.8654]], "relaxed_in": "r²SCAN+rVV10", "starting_structure": "a measured one from the Crystallography Open Database"}, "values": {"mean_charges_e": {"Sb": 3.4, "P": 3.99, "O": -1.49, "F": -0.74}, "charges_of_unlike_sites_e": {"F1": -0.71, "F2": -0.71, "F3": -0.7, "F4": -0.69, "F5": -0.7, "F6": -0.8, "F7": -0.8, "F8": -0.8}, "mean_basin_volumes_Å3": {"Sb": 8.3, "P": 2.5, "O": 15.7, "F": 15.5}}, "ground_state": {"method": "r²SCAN+rVV10", "program": "our DFT code", "energy_above_hull_meV_per_atom": 0, "magnetic_order": "none"}, "notes_on_the_results": {"notes": ["The basins leave out 3% of the cell, where the density is under 0.001 electrons per bohr³.", "The remaining notes are on the crystal's structure and ground state.", "The crystal's relaxation moved far from the starting structure.", "Its volume ends 10% smaller and its cell's a ends 8% shorter than in the measured structure from which it began. The calculation leaves out thermal and zero-point expansion.", "Learned potentials relaxed some other structures of this formula and put them higher, and DFT didn't calculate them, so one may still be lower."]}, "run_times": {"this_property": ["Our DFT code, r²SCAN+rVV10 single point with Bader charges (44 atoms, 72 k-points): 19 s on 16 vCPUs (AMD EPYC)."]}}